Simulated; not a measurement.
{"formula": "NpHBr2", "space_group": "P6_3/mmc", "property": "orbital make-up of the electronic states", "method": {"name": "r²SCAN+rVV10, with Löwdin's projections of the states", "program": "our DFT code", "known_error": "In our tests on 61 crystals, our DFT code and VASP agreed within 0.05 eV on a centre and 1 point on a share nine times in ten, but another choice of orbitals often changes a share by 10 to 60% of itself, and typically moves a centre by 0.1 eV, or by 0.3 for an early metal's d and 0.7 for a metal's p."}, "notes": ["Our DFT code projects the states on free atoms' orbitals, made orthogonal by Löwdin's method, and our own script averages over energy, so counts and shares are approximate.", "A shell's centre is the mean energy of the middle 80% of its filled states, over all its element's atoms, and its marks are the means around their 10% and 90% points. Its count includes its share of the bonds, so a formally empty shell has one too.", "Energies are from the valence-band top, and states are counted down to −12 eV, or −17 for Np 6d and Br 4p. A shell may have gaps between its marks, so its centre is a mean and needn't be a level. Weight in a distant band can pull a mark far out, and the centre too.", "In reality the 5f states of Np are much changed by spin–orbit coupling and by correlation, which are left out, so their figures are only a rough guide.", "The shares of the highest filled and the lowest empty state are means over any states that are degenerate with them. Those within 0.3 eV can differ, since a flatter band nearby can outweigh that state.", "The rest of the states lies in shells that aren't named, such as most elements' outer s, or in no orbital, as between the atoms. Most metals' empty p shells aren't projected on, so their neighbours' counts and shares take in part of that weight.", "The d shell of Np is wide enough to take in part of the neighbours' states, so its weight in the filled states can be too high.", "These states are calculated without spin–orbit coupling, which would split Br 4p.", "The remaining notes are on the crystal's structure and ground state.", "A partly filled 5f shell has several states in r²SCAN, and a calculation can end in one that is up to 0.1 eV per atom above the lowest, with another gap and another ranking of the magnetic orders.", "The ground state's moments on neptunium are the spins alone, without the orbital moments that spin–orbit coupling brings. The real moments on neptunium, and their order, may be quite different, or they may vanish.", "r²SCAN puts the filled 5f levels of neptunium too high and the empty ones too low, so the real gap may be much wider than r²SCAN's, as it was by 1.5 to 2 eV in our tests of three dioxides. Spin–orbit coupling, which is left out, splits the 5f bands of neptunium, and may change the band gap markedly.", "r²SCAN+rVV10 can choose the wrong magnetic order, or give one to a crystal that really has none."], "caution": "The crystal's structure or ground state is in some doubt; see the notes after the results.", "structure": {"cell": {"a": 3.959, "c": 14.022}, "sites": [["Np", "2b", 0, 0, 0.25], ["H", "2c", "1/3", "2/3", 0.25], ["Br", "4f", "1/3", "2/3", 0.6108]], "relaxed_in": "r²SCAN+rVV10", "starting_structure": "a calculated one from the Open Quantum Materials Database"}, "values": {"filled_shells": {"Np 6d": {"electrons_per_atom": 1.9, "centre_eV": null, "lower_mark_eV": null, "upper_mark_eV": -2.6}, "Np 5f": {"electrons_per_atom": 4.2, "centre_eV": -0.2, "lower_mark_eV": -1.6, "upper_mark_eV": -0.1}, "H 1s": {"electrons_per_atom": 1.1, "centre_eV": -3.5, "lower_mark_eV": -5.4, "upper_mark_eV": -2.5}, "Br 4p": {"electrons_per_atom": 5.2, "centre_eV": -3.62, "lower_mark_eV": -4.9, "upper_mark_eV": -2.8}}, "shares_within_0.3_eV_of_the_valence_band_top_percent": {"Np 5f": 95, "Br 4p": 3, "Np 6d": 1}, "shares_within_0.3_eV_of_the_conduction_band_bottom_percent": {"Np 5f": 87, "Np 6d": 9, "Br 4p": 3, "the rest": 1}, "shares_of_the_highest_filled_state_percent": {"Np 5f": 93, "Br 4p": 6, "Np 6d": 2}, "shares_of_the_lowest_empty_state_percent": {"Np 5f": 75, "Np 6d": 17, "Br 4p": 5, "the rest": 2}}, "ground_state": {"method": "r²SCAN+rVV10", "program": "our DFT code", "energy_above_hull_meV_per_atom": null, "magnetic_order": "antiferromagnetic"}, "notes_on_the_results": {"notes": ["Part of Np 6d lies far down, among the s bands, which pull its lower mark down to −12.2 eV, and can pull its centre too, which comes out at −4.32 eV, so neither is given as a value.", "The remaining notes are on the crystal's structure and ground state.", "An order of the f orbitals shifts atoms by up to 0.09 Å, which is averaged out in the structure that is given.", "The gap can differ in other magnetic orders that lie close in energy.", "The f electrons can settle in several states here, and a plain start needn't reach the lowest. So after a first relaxation and search of the magnetic orders, our DFT code searched for it, on coarse settings and with no symmetry imposed. The r²SCAN+rVV10 structure and order were then found again, starting from that search's orbitals, which have less symmetry than the structure that is given, as the final ones may. A lower state may still exist, as in a larger cell. The crystal isn't compared with competing phases, since their orbitals weren't searched in that way. The ground state wasn't run with spin–orbit coupling."]}, "run_times": {"this_property": ["Our DFT code, r²SCAN+rVV10 single point with density of states (16 atoms, 84 k-points, 448-point k-mesh for the density of states, spin-polarised): 7.5 min on 16 vCPUs (Intel Xeon)."]}}